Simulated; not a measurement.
{"formula": "PrAs", "space_group": "Fm-3m", "property": "a lanthanide's 4f levels, the gap with them, and whether a valence holds", "method": {"name": "r²SCAN+U on the 4f shell, starting from the crystal as relaxed in r²SCAN+rVV10", "program": "our DFT code", "settings": {"U": 5, "valence": 3}, "run_in": "r²SCAN+U, with Pr³⁺ and U = 5 eV", "in_general": "The crystal is recalculated, unmoved, with U on the 4f electrons, their spins usually parallel, without spin–orbit coupling or multiplets. Gaps are mostly too narrow: at U = 5 eV, EuO gets 0.3 eV in its measured cell, against 0.9 measured (Steeneken, arXiv:1203.6771), and less if relaxed without U. Trivalent ions' 4f levels lie too low against anions' states (empty ones by 1.5–2.5 eV in four oxides), widening Ce³⁺'s gaps. Our DFT code or VASP gives the states and their weights on the 4f shell, and our own scripts steer the shell to its valence and read the levels from those weights.", "caveats": ["The U of 5 eV was chosen here among published values, partly by the measured gaps of the lanthanides' sesquioxides, which may have included this crystal.", "Our PAW files hold the 4f electrons of Pr in the core, as those of a trivalent ion, so its 4f moments and levels are left out unless a method treats that shell by name."]}, "notes": ["Which orbitals are filled was chosen by a search in PBEsol+U, which doesn't prove that no filling is lower."], "structure": {"cell": {"a": 6.068}, "sites": [["Pr", "4a", 0, 0, 0], ["As", "4b", 0.5, 0.5, 0.5]], "relaxed_in": "r²SCAN+rVV10", "starting_structure": "a measured one from the Crystallography Open Database"}, "values": {"band_gap_with_the_4f_electrons_by_r²SCAN+U_in_eV": 0, "position_of_the_highest_filled_4f_level_by_r²SCAN+U_in_eV": -4.0, "position_of_the_lowest_empty_4f_level_by_r²SCAN+U_in_eV": 2.1, "whether_the_4f_shell_keeps_its_valence_in_r²SCAN+U": true}, "notes_on_the_results": {"notes": ["4f levels: our DFT code calculated the crystal again in r²SCAN+U, with U − J = 5 eV on Pr's 4f electrons, which are in the valence, without spin–orbit coupling and without moving an atom. It started Pr as Pr³⁺, 4f², with all 4f spins parallel.", "The shell keeps that count. Its empty orbitals take 0.11 electrons more, by mixing with the neighbours' states.", "The highest filled 4f level is centred 4.0 eV below the Fermi level, and the lowest empty one 2.1 eV above the Fermi level.", "Band gap with the 4f electrons: none.", "The spin moment on Pr is 2.00 μB, and the net spin moment 2.02 μB per formula unit. By Hund's rules the free ion has an orbital moment too, which is left out here, and which opposes the spin, for J = 4 and gJ = 3.20 μB."]}, "run_times": {"this_calculation": ["Our DFT code, r²SCAN+U ground state, after a search of 4f occupations in PBEsol+U (2 atoms, 7×7×7 k-mesh, spin-polarised): 9 s on 16 vCPUs (Intel Xeon)."]}}